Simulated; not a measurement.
{"formula": "YMg11In", "space_group": "C2/m", "property": "optical response and colour of a metal", "method": {"name": "r²SCAN", "program": "dft", "known_error": "In our tests on 21 metals, its reflectance near 633 nm missed the measured one by 4 percentage points in the median, but by 19 to 28 in copper, TiN and AuAl₂, and in an earlier test by 38 in VN."}, "notes": ["The spectrum is that of independent particles, without local fields or spin–orbit coupling. The free electrons' damping isn't calculated, but taken as 0.1 eV. The transitions between bands are smeared by 0.1 eV, and their lifetimes, which would smooth peaks and dips, are left out.", "A reflectance is a flat surface's at normal incidence, and the colour is that of its mirror reflection in daylight. They and ε are means over polarisations. The film is free-standing and has that mean ε, and the sunlight is AM1.5G. The sphere is far smaller than the wavelength, and a value for a range is a mean over photon energy.", "The lowest plasmon is taken as the first energy at which ε₁ rises through zero with an ε₂ under 2, or under 5 if that zero is sharp. The strongest peak of energy loss can lie far higher. Over 8 eV ε₁ often grazes zero, so the plasmon can be many eV wide, and another zero could have counted. Its energy hasn't been tested against measurement."], "structure": {"cell": {"a": 5.839, "b": 14.469, "c": 7.727, "beta": 111.49}, "sites": [["Y", "2a", 0, 0, 0], ["Mg", "2c", 0, 0, 0.5], ["Mg", "4e", 0.25, 0.25, 0], ["Mg", "8j", 0.1078, 0.3949, 0.211], ["Mg", "8j", 0.1728, 0.1759, 0.3524], ["In", "2d", 0, 0.5, 0.5]], "relaxed_in": "r²SCAN", "starting_structure": "a calculated one from the Alexandria database"}, "values": {"unscreened_plasma_energy_of_free_electrons_eV": 4.43, "least_unscreened_plasma_energy_over_polarisations_eV": 3.89, "polarisation_of_plasmon_and_onset": "in the direction in which the crystal conducts best", "lowest_plasmon_eV": 11.13, "interband_onset_eV": null, "reflectance_percent": {"450 nm": 80, "550 nm": 78, "633 nm": 78, "650 nm": 78}, "permittivity_at_633_nm": {"ε1": -25, "ε2": 24}, "interband_ε2": {"0.5 eV": 88, "0.75 eV": 76, "1 eV": 60, "1.25 eV": 55, "1.5 eV": 44, "2 eV": 22, "3 eV": 6.5, "5 eV": 1.4}, "plasmonic_quality_−ε1/ε2_at_633_nm": 1.1, "colour_CIELAB": {"L*": 91, "a*": 0, "b*": -1, "C*": 1}, "sunlight_absorbed_by_an_opaque_piece_percent": 23, "daylight_through_a_10_nm_film_percent": 17, "width_of_hyperbolic_range_eV": 0.0, "absorption_of_a_small_sphere_in_water_um2_per_um3": {"400 to 700 nm": 8.9, "700 to 1350 nm": 2.5}, "mean_interband_ε2_from_800_to_2500_nm": 63}, "ground_state": {"method": "r²SCAN", "program": "dft", "energy_above_hull_meV_per_atom": 52, "magnetic_order": "none"}, "notes_on_the_results": {"notes": ["The free electrons' plasma energy is 4.43 eV (5.3 along a, 3.9 perpendicular to the ab plane and 3.9 along b). The plasmon is given for light polarised in the direction in which the crystal conducts best. With the transitions between bands, the lowest plasmon lies at 11.13 eV, where that polarisation's ε₁ rises through zero and ε₂, with the free electrons' part, is 0.08.", "For light polarised in the direction in which the crystal conducts best, the ε₂ of the transitions between bands is already over 1 at 0.3 eV, the lowest energy that is looked at, so no onset is given. A clear window, in which it stays under 1 just above the plasmon, is looked for only where the plasmon lies under 5 eV.", "The absorption of a small sphere of it in water has no strong, clear peak between 0.5 and 5 eV, but rises to 234 μm² per μm³ by 5 eV. The sphere's plasmon needs ε₁ near −3.5 and a small ε₂."]}, "run_times": {"this_property": ["r²SCAN single point with independent-particle optics (13 atoms, 240 k-points, 159 bands, k·p interpolation between the k-points): 58 s on 16 vCPUs (AMD EPYC)."]}}